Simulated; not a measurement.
{"formula": "KRaUO4", "space_group": "I4mm", "property": "magnetic ground state among collinear orders", "method": {"name": "r²SCAN+U (U = 1 eV on uranium)", "program": "dft", "known_error": "On oxides and halides of Ce and uranium we have tested it on only two measured magnets, which are too few to give its error."}, "notes": ["The moments are spins alone, and a site's is that within a sphere whose radius is about 0.4 of its atom's shortest bond.", "A label such as O1 counts that element's sites, in the structure's order.", "The values with spin–orbit coupling rest on a further run, with no atom moved and the spins started along c. All the others leave it out. A small change in an actinide's spin doesn't show that the coupling matters little.", "Nearly all the compounds of Ra from which the hull is built are copies of like elements' compounds, so a missing competing phase is likelier than usual.", "The moments on uranium are the spins alone, without the orbital moment, which opposes the spin and is usually as large or larger. The real moments on uranium, and their order, may be quite different, or they may vanish.", "In our tests on UO₂, CeO₂ and CeF₃, the gap in r²SCAN+U was about 1 to 3 eV too narrow (against the measured gaps in Chen and Kaltsoyannis, J. Phys. Chem. C 126, 11426, 2022; Lukens et al., Chemical Science, 2023; and Itoh et al., Journal of Luminescence, 2009).", "With spin–orbit coupling a gap in r²SCAN+U is usually too narrow, so it needn't be nearer the real one than the gap without."], "caution": "Some of these results are doubtful; see the notes after them.", "structure": {"cell": {"a": 4.407, "c": 13.599}, "sites": [["K", "2a", 0, 0, 0], ["Ra", "2a", 0, 0, 0.2983], ["U", "2a", 0, 0, 0.6433], ["O", "2a", 0, 0, 0.4937], ["O", "2a", 0, 0, 0.7971], ["O", "4b", 0, 0.5, 0.1523]], "relaxed_in": "r²SCAN+U (U = 1 eV on uranium)", "starting_structure": "a guess, made by putting other elements into another crystal's structure, with its cell estimated from like compounds, by learned potentials and a fit to DFT's volumes"}, "values": {"magnetic_order": "antiferromagnetic", "kind_of_order_is_decided_in_this_method": true, "net_moment_μB_per_formula_unit": 0.0, "site_moments_μB": {"U": [0.86, -0.86], "O1": [0.04, -0.04], "O2": [0.04, -0.04]}, "with_spin_orbit": {"sizes_of_spin_moments_μB": {"U": 0.81}}, "without_it_on_the_same_k_points": {"sizes_of_spin_moments_μB": {"U": 0.86}}, "list_of_orders": [{"order": "the ground state's order (spins opposed in all of the U–U pairs at 4.41 Å and half at 7.48 Å)", "energy_meV_per_magnetic_atom": -5.6}, {"order": "spins opposed in half of the U–U pairs at 4.41 Å and half at 7.48 Å", "energy_meV_per_magnetic_atom": -2.8}, {"order": "parallel spins", "energy_meV_per_magnetic_atom": 0}, {"order": "spins opposed in none of the U–U pairs at 4.41 Å and all at 7.48 Å", "energy_meV_per_magnetic_atom": 0.1}]}, "ground_state": {"method": "r²SCAN+U", "program": "dft", "energy_above_hull_meV_per_atom": 0}, "notes_on_the_results": {"notes": ["By their coarse meshes of k-points, the list's energies can be several meV off.", "Spins are opposed in all of the U–U pairs at 4.41 Å and in none at 6.23 Å. The spins form alternating (110) layers, 3.1 Å apart. The pairs that O bridges at over 140° are U–O–U at 4.41 Å (174°), all opposed.", "This is the lowest state found from five collinear starts. The list's distances and energies, per U, are from rougher runs with fewer k-points, on the structure relaxed from parallel spins. With the full k-points, and relaxed only where that promised a gain, this state lies 5.6 meV per U below parallel spins. Relaxing this order promised next to no gain, so its structure is the one to which the parallel start relaxed. The list leaves out the state without moments, which lies at +861.", "The electrons with a U may settle in several states, and this is the lowest that a search found in this cell."]}}